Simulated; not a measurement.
{"formula": "Zr3Co8Au", "space_group": "P3m1", "property": "relaxed structure and formation energy", "method": {"name": "r²SCAN", "program": "dft", "known_error": "On magnetic metals in our tests, it missed measured formation enthalpies by 0.08 eV per atom and volumes by 2% on average. Its competing phases and elements may have used any of our builds. Put on one zero, their energies agreed within 0.13 meV per atom in nine of ten, but about one magnetic run in fifty ended in another state."}, "notes": ["A learned potential took the relaxation's first steps, and DFT finished it. No distortion of lower symmetry was looked for, except any that an order of spins or orbitals brings, so the crystal may be unstable against one.", "The values with spin–orbit coupling rest on a further run, with no atom moved and the spins started along c. All the others leave it out.", "The hull is built from a list of measured and predicted phases of these elements, in the same method. Most of those were relaxed by a learned potential and then loosely by DFT, which in a few left the potential's cell as it was.", "In our tests the cohesive energies of 22 transition metals missed by 0.4 eV per atom on average, and a compound carries its elements' errors in proportion.", "The states at the Fermi level are averaged over about 0.1 eV.", "A label such as Zr1 counts that element's sites, in the structure's order.", "The formation energy is relative to ω-Zr (lower in r²SCAN than its usual form), ferromagnetic fcc Co (lower in r²SCAN than its usual form) and fcc Au.", "Our list of phases has no other structure of this formula, so none was compared.", "r²SCAN puts the magnetic metals Cr, Fe and Co too low in energy beside many of their compounds, so one that has been made can seem unstable, most of all where that element is among its competing phases. In our tests, the formation energies of CoSb, Co₂P, Zr₂Co, HfCo₂, FeGe, FeSi and Cr₃Si lay about 0.1 to 0.2 eV per atom above measured ones, but those of Pt's alloys with Cr or Fe (CrPt₃, FePt, FePt₃ and Fe₃Pt) lay about as far below.", "r²SCAN can give a metal moments that are too large, or that the real one lacks, and can choose the wrong order."], "caution": "Some of these results are doubtful; see the notes after them.", "values": {"formation_energy_eV_per_atom": -0.214, "energy_above_hull_meV_per_atom": 52, "cohesive_energy_eV_per_atom": 5.07, "band_gap_eV": 0.0, "states_at_fermi_level_per_eV_per_atom": 1.02, "unenhanced_sommerfeld_coefficient_mJ_per_K2_per_mol_of_atoms": 2.39, "density_g_per_cm3": 9.51, "volume_Å3_per_atom": 13.71, "magnetic_order": "ferromagnetic", "kind_of_order_is_decided_in_this_method": false, "net_moment_μB_per_formula_unit": 10.31, "formation_energy_with_spin_orbit_eV_per_atom": -0.221, "band_gap_with_spin_orbit_eV": 0.0, "states_at_fermi_level_with_spin_orbit_per_eV_per_atom": 1.01, "dimensions_of_bonding": 3, "is_polar": true, "nearest_neighbours_Å": {"Co–Co": 2.39, "Zr–Co": 2.77, "Co–Au": 2.83}, "neighbours": {"Zr1": "12 Co (3 at 2.81, 3 at 2.83 and 6 at 2.92 Å), 3 Au at 2.93 Å and 1 Zr at 3.10 Å", "Zr2": "12 Co (6 at 2.84, 3 at 2.85 and 3 at 2.90 Å) and 4 Zr (3 at 3.05 and 1 at 3.10 Å)", "Zr3": "12 Co (6 at 2.77, 3 at 2.89 and 3 at 3.01 Å), 1 Au at 2.89 Å and 3 Zr at 3.05 Å", "Co1": "6 Co (3 at 2.43 and 3 at 2.44 Å) and 6 Zr (3 at 2.85 and 3 at 2.89 Å) [icosahedron]", "Co2": "6 Co (3 at 2.44 and 3 at 2.48 Å), 3 Zr at 2.83 Å and 3 Au at 2.85 Å [icosahedron]", "Co3": "6 Co at 2.40 to 2.46 Å, 1 Au at 2.83 Å and 5 Zr (2 at 2.84, 2 at 2.92 and 1 at 3.01 Å) [icosahedron]", "Co4": "6 Co (2 at 2.39, 1 at 2.44 and 3 at 2.48 Å), 4 Zr (2 at 2.77, 1 at 2.81 and 1 at 2.90 Å) and 2 Au at 2.90 Å [icosahedron]", "Au": "12 Co (3 at 2.83, 3 at 2.85 and 6 at 2.90 Å) and 4 Zr (1 at 2.89 and 3 at 2.93 Å)"}, "lowest_mixture_of_other_formulas": [{"formula": "Zr6Co23", "space_group": "Fm-3m", "share_of_atoms": 0.81, "formation_energy_eV_per_atom": -0.195, "structure_is_from": "the Materials Project"}, {"formula": "Zr7Au10", "space_group": "Cmce", "share_of_atoms": 0.142, "formation_energy_eV_per_atom": -0.652, "structure_is_by_analogy": true}, {"formula": "ZrCo", "space_group": "Pm-3m", "share_of_atoms": 0.048, "formation_energy_eV_per_atom": -0.318, "structure_is_from": "the Materials Project"}], "energy_above_that_mixture_meV_per_atom": 52}, "structure": {"cell": {"a": 4.862, "c": 8.037}, "sites": [["Zr", "1a", 0, 0, 0], ["Zr", "1a", 0, 0, 0.3851], ["Zr", "1b", "1/3", "2/3", 0.535], ["Co", "1c", "2/3", "1/3", 0.4478], ["Co", "1c", "2/3", "1/3", 0.9555], ["Co", "3d", 0.4979, 0.5021, 0.2018], ["Co", "3d", 0.8303, 0.1697, 0.6991], ["Au", "1b", "1/3", "2/3", 0.8949]], "relaxed_in": "r²SCAN", "before_relaxation": {"source": "a calculated one from the Alexandria database", "space_group": "P3m1", "cell": {"a": 4.865, "c": 8.031}, "sites": [["Zr", "1a", 0, 0, 0], ["Zr", "1a", 0, 0, 0.3819], ["Zr", "1b", "1/3", "2/3", 0.5391], ["Co", "1c", "2/3", "1/3", 0.4446], ["Co", "1c", "2/3", "1/3", 0.9513], ["Co", "3d", 0.4973, 0.5027, 0.2026], ["Co", "3d", 0.8341, 0.1659, 0.6988], ["Au", "1b", "1/3", "2/3", 0.8974]]}}, "notes_on_the_results": {"notes": ["The magnetic order is undecided, since the lowest states are too close to rank with confidence."]}, "run_times": {"relaxation_and_ground_state": ["The learned potential PET-OMat, first guess at the structure, which DFT may not use (12 atoms): 13 s on 4 vCPUs (Intel Xeon).", "r²SCAN single point, 2 runs (12 atoms, spin-polarised): 57 s (75 k-points) and 1.9 min (320 k-points, light settings) on 4 vCPUs (AMD EPYC).", "r²SCAN single point (12 atoms, 320 k-points, spin-polarised, light settings): 2.0 min on 16 vCPUs (AMD EPYC).", "r²SCAN relaxation, 4 runs (spin-polarised): from 34 s (12 atoms, 288 k-points, 7 steps) to 77 s (12 atoms, 288 k-points, 8 steps) on 16 vCPUs (AMD EPYC), summing to 3.2 min.", "r²SCAN single point, 8 runs (12 atoms, 320 k-points, light settings): from 23 s to 2.7 min (spin-polarised) on 4 vCPUs (AMD EPYC), summing to 8.0 min.", "r²SCAN single point, 13 runs (spin-polarised): from 13 s (12 atoms, 384 k-points, light settings) to 85 s (24 atoms, 160 k-points, light settings) on 16 vCPUs (AMD EPYC), summing to 8.3 min.", "r²SCAN single point, with its SCF unconverged (12 atoms, 320 k-points, spin-polarised, light settings): 6.0 min on 4 vCPUs (AMD EPYC).", "r²SCAN single point with band energies (12 atoms, 600 k-points, bands at 161 k-points, spin-polarised): 43 s on 16 vCPUs (AMD EPYC).", "r²SCAN single point with density of states (12 atoms, 144 k-points, 1,152-point k-mesh for the density of states, spin-polarised): 28 s on 16 vCPUs (AMD EPYC).", "r²SCAN+SOC single point with density of states (12 atoms, 144 k-points, 1,152-point k-mesh for the density of states): 73 s on 16 vCPUs (AMD EPYC).", "Together these used 5.4 vCPU-hours."]}}